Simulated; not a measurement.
{"formula": "CsPaOSe2", "space_group": "P2_1/m", "property": "effective masses", "method": {"name": "r²SCAN+rVV10 without spin–orbit coupling or phonons, as the bare bands' conductivity masses, averaged over each edge's carriers at 300 K", "program": "The DFT code and BoltzTraP2 26.3.1"}, "notes": ["A carrier's mass is the harmonic mean over directions.", "The distance to the next band is the least at one k-point, among the states within 0.1 eV of the edge.", "A density-of-states mass gives the effective density of states at 300 K, and can lie under the conductivity mass where a band isn't parabolic.", "Values are capped at 50 mₑ. A heavier mass is only rough, and the interpolation's noise can make it far too light.", "In reality an actinide's 5f bands are much changed by spin–orbit coupling and by correlation, which are left out, so the figures for any edge that is made of them are only a rough guide.", "Coordinates of k are in the reciprocal axes of the conventional cell.", "The remaining notes are on the crystal's structure and ground state.", "Few compounds of Pa have been made, so a missing competing phase is likelier than usual.", "The gap in r²SCAN+rVV10 is typically 20 to 30% too narrow, by our tests.", "With spin–orbit coupling a gap in r²SCAN+rVV10 is usually too narrow, so it needn't be nearer the real one than the gap without."], "caution": "Some of these results are doubtful; see the notes after them.", "structure": {"cell": {"a": 8.067, "b": 4.305, "c": 9.522, "beta": 105.86}, "sites": [["Cs", "2e", 0.1869, 0.25, 0.3128], ["Pa", "2e", 0.3119, 0.25, 0.8276], ["O", "2e", 0.073, 0.25, 0.7755], ["Se", "2e", 0.6607, 0.25, 0.3563], ["Se", "2e", 0.6803, 0.25, 0.9613]], "relaxed_in": "r²SCAN+rVV10", "starting_structure": "a calculated one from the Alexandria database"}, "values": {"electron_mass_mₑ": 43, "electron_masses_by_direction_mₑ": {"along b": 25, "at 7° from c": 40, "at 7° from the normal to the bc plane": "over 50"}, "electron_density_of_states_mass_mₑ": 23, "effective_density_of_conduction_states_at_300_K_per_cm3": 2.7e+21, "conduction_bottom_at": "near k = (0.47, 0.13, 0.01)", "distance_to_the_next_conduction_band_eV": 0.0, "hole_mass_mₑ": 3.5, "hole_masses_by_direction_mₑ": {"along c": 2.1, "along b": 2.8, "normal to the bc plane": 28}, "hole_density_of_states_mass_mₑ": 5.0, "effective_density_of_valence_states_at_300_K_per_cm3": 2.8e+20, "valence_top_at": "Γ", "distance_to_the_next_valence_band_eV": 0.06}, "ground_state": {"method": "r²SCAN+rVV10", "program": "dft", "energy_above_hull_meV_per_atom": 36, "magnetic_order": "none"}, "notes_on_the_results": {"notes": ["Electrons, whose edge lies at a point near k = (0.47, 0.13, 0.01): 24.6 mₑ along b, 39.5 at 7° from c and 240 at 7° from the normal to the bc plane, with a harmonic mean of 42.7. Their density-of-states mass, with all bands and valleys, is 22.6 mₑ. At the edge's own wavevector, the next band lies 0.15 eV higher. Among the states within 0.1 eV of the edge, that vertical distance falls to zero.", "HSE06 puts the conduction bottom at zone-boundary point k = (0.5, 0, 0), so the electrons' masses may differ from these.", "HSE06 puts the valence top at zone-boundary point k = (0.5, 0, 0), so the holes' masses may differ from these.", "With spin–orbit coupling the valence top is at a point near k = (0.21, 0, 0.04), so the holes' masses may differ from these."], "on_the_method": {"known_error": "We have no test on bands as narrow as its electrons' and holes', whose masses depend strongly on the functional, and whose real carriers often hop as small polarons."}}, "run_times": {"this_property": ["r²SCAN+rVV10 single point with band energies, 5 runs (10 atoms, 32 k-points): from 7 s (bands at 50 k-points) to 47 s (bands at 320 k-points) on 16 vCPUs, summing to 97 s.", "r²SCAN+rVV10 single point with band energies (10 atoms, 32 k-points, bands at 2 k-points): 15 s on 4 vCPUs (Intel Xeon).", "BoltzTraP2, band interpolation and Boltzmann transport (10 atoms, 13 bands, 569 irreducible k-points): 9 s on 4 vCPUs (AMD EPYC).", "Together these used 27 vCPU-minutes."]}}